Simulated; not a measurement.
{"formula": "CrNbF6", "space_group": "P-1", "property": "magnetic ground state among collinear orders", "method": {"name": "r²SCAN+U (U = 1 eV on Cr)", "program": "dft", "known_error": "On oxides and halides with a U in our tests, it told rightly whether a magnet has a net moment or is an antiferromagnet in 158 of 184, missed measured ordered moments by 0.3 μB on average, and gave an order to 10 of 11 that really have none. Its competing phases and elements may have used any of our builds. Put on one zero, their energies agreed within 0.13 meV per atom in nine of ten, but about one magnetic run in fifty ended in another state."}, "notes": ["The moments are spins alone, and a site's is that within a sphere whose radius is about 0.4 of its atom's shortest bond. That holds only a third to three quarters of a 4d or 5d ion's spin."], "caution": "Some of these results are doubtful; see the notes after them.", "values": {"magnetic_order": "antiferromagnetic", "kind_of_order_is_decided_in_this_method": false, "net_moment_μB_per_formula_unit": 0.0, "site_moments_μB": {"Cr": [3.12, -3.12], "Nb": [0.48, -0.48]}, "list_of_orders": [{"order": "parallel spins", "energy_meV_per_magnetic_atom": 0}, {"order": "the ground state's order (spins opposed in half of the Cr–Nb pairs at 3.79 Å, none at 4.06 Å and half of the Cr–Cr pairs at 5.18 Å)", "energy_meV_per_magnetic_atom": 0.2}, {"order": "spins opposed in 1/4 of the Cr–Nb pairs at 3.79 Å, none at 4.06 Å and 1/4 of the Cr–Cr pairs at 5.18 Å", "energy_meV_per_magnetic_atom": 0.4}, {"order": "Cr opposed to Nb (spins opposed in all of the Cr–Nb pairs at 3.79 Å, all at 4.06 Å and none of the Cr–Cr pairs at 5.18 Å)", "energy_meV_per_magnetic_atom": 15.5}]}, "structure": {"cell": {"a": 5.174, "b": 5.203, "c": 5.565, "alpha": 63.89, "beta": 89.95, "gamma": 62.65}, "sites": [["Cr", "1a", 0, 0, 0], ["Nb", "1f", 0.5, 0, 0.5], ["F", "2i", 0.1294, 0.1121, 0.2578], ["F", "2i", 0.2542, 0.1207, 0.7571], ["F", "2i", 0.4065, 0.4499, 0.2747]], "relaxed_in": "r²SCAN+U (U = 1 eV on Cr)", "starting_structure": "a calculated one from the Alexandria database"}, "ground_state": {"method": "r²SCAN+U", "program": "dft", "energy_above_hull_meV_per_atom": 30}, "notes_on_the_results": {"notes": ["By their coarse meshes of k-points, the list's energies can be several meV off.", "The magnetic order is undecided, since the lowest states are too close to rank with confidence. One of them has a net moment of 5.0 μB per formula unit, and the values are for another. Spins are opposed in half of the Cr–Nb pairs at 3.80 Å and in none at 4.05 Å. The spins form alternating (1 0 −1) layers, 3.8 Å apart. The pairs that F bridges at over 140° are Cr–F–Nb at 3.80 Å (142°), half opposed; and Cr–F–Nb at 4.05 Å (143°), all parallel.", "This is the lowest state found from 14 collinear starts. The list's distances and energies, per Cr or Nb atom, are from rougher runs with fewer k-points, on the structure relaxed from parallel spins. With the two compared states relaxed and with the full k-points, this state lies 0.9 meV per Cr or Nb atom below parallel spins. The gap depends on the order: in r²SCAN+U and on the same k-points, another state, with a net moment of 5.0 μB per formula unit, has a gap that is 0.15 eV narrower. The list leaves out further states, from +6.8 up.", "The electrons with a U may settle in several states, and this is the lowest that a search found in this cell.", "The crystal has moments on Nb, which has no U, and in our tests on such compounds the gap in r²SCAN+U was typically a third of HSE06's."]}}